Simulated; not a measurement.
{"material": "amorphous Zn₀.₉Ti₀.₁O₁.₁ on monolayer MoS₂", "family": "amorphous insulators on monolayer channels", "design": {"channel": "MoS2", "host": "Zn", "guest": "Ti", "share": 0.1, "nitrogen": 0}, "what": "one periodic stack of amorphous Zn₀.₉Ti₀.₁O₁.₁ and monolayer MoS₂, with two interfaces", "formula": "Mo12Ti7Zn63H8O81S24", "method": "A stack is periodic, with one perfect trigonal prismatic sheet of 12 formula units between the two faces of a film of the insulator. The film was melted and quenched alone by the learned potential PET-MAD, with every mass set to 25 u, and four hydrogens on each face, which extra anions balance (two H₂O in an oxide). Restraints kept it within 21 Å, the anions apart, and each hydrogen on an anion near its face. That potential, with D3's dispersion, laid the sheet on the film and set the stack's height. Then r²SCAN+rVV10 relaxed its atoms for up to about eight steps at Γ, and r²SCAN at one other k-point lined up the sheet and the film's middle by the potentials at their atoms. The insulator's edges are medians over 6 cells of the glass alone, which PET-MAD quenched and r²SCAN relaxed. They are from PBE0 with 1/ε∞ of exact exchange, in one snapshot of PET-MAD's zero-point and 300 K vibrations. The sheet is cut from the 2H crystal, as r²SCAN+rVV10 relaxes that. Its edges are the free sheet's in HSE06, each moved as spin–orbit coupling moves r²SCAN's. The code is our DFT code, but for the crystal, the spin–orbit shifts and the glass's ε∞, which are VASP's.", "check_against_measurements": {"summary": "This method failed its check, against 20 barriers for holes by photoemission on MoS₂ and WS₂ of one or more layers. A change of insulator was 1.31 eV off (root mean square), where 0.5 was allowed and predicting no change gives 1.28. The values were 1.0 eV off, and the worst, one each of TiO₂ and ZnO, 2.5 eV. Three changes of channel on silica were 0.95 eV off, against 0.57. Six conduction edges by internal photoemission were from 0.4 eV too low to 1.4 eV too high. These figures are from before hydrogen was tethered to the anions in the melt. The channel's gap, which the barrier for electrons subtracts, is unchecked, as are the density, the permittivity and the bonds.", "properties": {}}, "caveats": ["The barriers rest on the dipoles of the film's faces, which the potential and the assumed amount of hydrogen set, and the standard errors leave that out. The potential feels no long-range field, and nothing keeps a film unpolarised. So a stack's barriers are for the film's middle, between faces whose own can differ by 2 eV. An insulator that is grown on a sheet may meet it quite differently, and its screening of the sheet's gap isn't included.", "A stack has a gap if r²SCAN gives it over 0.3 eV at its one k-point. The others are averaged in, and the mean is unsound if they are the majority.", "By our own rule, a cell is partly crystallised if its cations' strongest Bragg peak is over half a perfect crystal's. Glassy ones have 0.15 to 0.4 of it, and some lie between.", "The hybrid's gaps of these glasses can miss those of real films by about 2 eV either way. Silica's is 9.9 eV against a measured 8.9 (Afanas'ev and Stesmans, 2000).", "The quick quench leaves defects in some films, such as molecules of water, or silicon with under four anions."], "against_photoemission": "This very pair wasn't compared. In the check's ZnO on multilayer MoS₂, the barrier for holes is 2.50 eV below one group's measured value. This design may miss by another amount.", "this_stack": {"electron_barrier_ev": 0.276, "hole_barrier_ev": 1.019, "r2scan_gap_at_one_k_point_ev": 1.79}, "mean_of_all_stacks": {"electron_barrier_ev": 0.715, "hole_barrier_ev": 0.578, "percent_with_a_gap": 100.0}, "partly_crystallised": false, "strongest_bragg_peak_of_the_cations": 0.359, "closest_pair_across_without_hydrogen": {"atoms": "S–O", "angstrom": 2.64}, "hydrogens_on_no_anion": 0, "oxygens_with_two_or_more_hydrogens": 0, "quench_ps": 16.2, "structure_from_learned_potential": {"lattice_angstrom": [[11.0, 0.0, 0.0], [-5.5, 9.526, 0.0], [0.0, 0.0, 26.461]], "sites_fractional": [["Mo", 0.1717, 0.6665, 0.0542], ["S", 0.8376, 0.333, 0.9951], ["S", 0.839, 0.3337, 0.1123], ["Mo", 0.3394, 0.0006, 0.0548], ["S", 0.0054, 0.6669, 0.9953], ["S", 0.0046, 0.6667, 0.1129], ["Mo", 0.1732, 0.1693, 0.0542], ["S", 0.8383, 0.8327, 0.9952], ["S", 0.8388, 0.8335, 0.1129], ["Mo", 0.3398, 0.5008, 0.0548], ["S", 0.0056, 0.1668, 0.9946], ["S", 0.0067, 0.1693, 0.1118], ["Mo", 0.5057, 0.8325, 0.0556], ["S", 0.174, 0.5016, 0.9952], ["S", 0.1709, 0.4999, 0.1126], ["Mo", 0.5059, 0.3344, 0.0546], ["S", 0.1722, 0.001, 0.9966], ["S", 0.1709, 0.0008, 0.1128], ["Mo", 0.6723, 0.6663, 0.0544], ["S", 0.3408, 0.3357, 0.9957], ["S", 0.3391, 0.3343, 0.1137], ["Mo", 0.8388, 1.0, 0.0541], ["S", 0.5068, 0.6684, 0.9963], ["S", 0.5066, 0.6664, 0.1139], ["Mo", 0.671, 0.1668, 0.0543], ["S", 0.3419, 0.8334, 0.9973], ["S", 0.3376, 0.833, 0.1136], ["Mo", 0.8381, 0.5001, 0.054], ["S", 0.5044, 0.1666, 0.9956], ["S", 0.5054, 0.168, 0.1135], ["Mo", 0.0042, 0.8326, 0.0541], ["S", 0.6717, 0.5001, 0.9955], ["S", 0.6728, 0.5007, 0.1131], ["Mo", 0.006, 0.3341, 0.0532], ["S", 0.6701, 0.9988, 0.9963], ["S", 0.6723, 0.001, 0.1132], ["O", 0.2711, 0.5113, 0.2251], ["O", 0.5107, 0.2712, 0.6229], ["O", 0.3531, 0.1389, 0.4068], ["Zn", 0.9505, 0.2953, 0.7655], ["O", 0.3828, 0.3428, 0.4851], ["O", 0.0526, 0.6727, 0.3044], ["Zn", 0.0716, 0.3546, 0.3562], ["O", 0.3378, 0.7105, 0.5377], ["O", 0.87, 0.6834, 0.8593], ["Zn", 0.1747, 0.5482, 0.5676], ["O", 0.5178, 0.4315, 0.3858], ["Zn", 0.6614, 0.7542, 0.2918], ["O", 0.6956, 0.7816, 0.8099], ["O", 0.4521, 0.1088, 0.8375], ["Zn", 0.6984, 0.9675, 0.2147], ["O", 0.5863, 0.4593, 0.8338], ["Zn", 0.3152, 0.1195, 0.6225], ["Zn", 0.2605, 0.0294, 0.8666], ["O", 0.3702, 0.5547, 0.8796], ["O", 0.3881, 0.8402, 0.3552], ["Zn", 0.6917, 0.9516, 0.6529], ["O", 0.556, 0.8143, 0.2513], ["Zn", 0.1652, 0.5683, 0.7071], ["Zn", 0.2872, 0.406, 0.7548], ["Zn", 0.2354, 0.3691, 0.4536], ["Zn", 0.8493, 0.5036, 0.704], ["O", 0.6424, 0.772, 0.6866], ["O", 0.0143, 0.2526, 0.2922], ["O", 0.1511, 0.963, 0.343], ["O", 0.1036, 0.88, 0.8198], ["Ti", 0.9373, 0.2851, 0.6467], ["Zn", 0.851, 0.5614, 0.3138], ["Zn", 0.2147, 0.1619, 0.3644], ["O", 0.8301, 0.2777, 0.5929], ["O", 0.3956, 0.4387, 0.69], ["O", 0.6291, 0.2748, 0.4429], ["O", 0.9531, 0.3557, 0.4082], ["O", 0.194, 0.1207, 0.6807], ["O", 0.7579, 0.5627, 0.5628], ["O", 0.76, 0.1581, 0.7869], ["Zn", 0.1177, 0.1982, 0.834], ["O", 0.9267, 0.4639, 0.4974], ["O", 0.176, 0.642, 0.777], ["Zn", 0.2808, 0.1029, 0.7389], ["Zn", 0.8303, 0.0747, 0.3086], ["O", 0.8316, 0.5655, 0.3911], ["O", 0.2869, 0.9278, 0.7347], ["O", 0.0435, 0.6515, 0.6911], ["Zn", 0.0869, 0.5078, 0.4517], ["Zn", 0.1598, 0.5943, 0.2568], ["O", 0.8805, 0.052, 0.1933], ["Zn", 0.823, 0.7662, 0.571], ["O", 0.5791, 0.8674, 0.593], ["O", 0.7159, 0.1195, 0.2608], ["Zn", 0.9702, 0.3982, 0.8691], ["Zn", 0.1812, 0.6881, 0.3587], ["O", 0.7818, 0.3593, 0.3176], ["Zn", 0.339, 0.7498, 0.4643], ["Zn", 0.6915, 0.6271, 0.3808], ["Zn", 0.8817, 0.3079, 0.2613], ["Zn", 0.5084, 0.6954, 0.5509], ["O", 0.6558, 0.0066, 0.877], ["O", 0.6895, 0.5929, 0.3013], ["O", 0.5272, 0.3071, 0.2472], ["Zn", 0.3306, 0.1457, 0.2584], ["Zn", 0.7547, 0.9895, 0.8193], ["O", 0.9819, 0.473, 0.2222], ["Zn", 0.2102, 0.3619, 0.2717], ["O", 0.1122, 0.23, 0.4032], ["Zn", 0.6234, 0.1877, 0.6039], ["Zn", 0.9596, 0.9103, 0.3466], ["Zn", 0.9824, 0.7193, 0.4275], ["Zn", 0.2187, 0.3112, 0.6559], ["Zn", 0.2914, 0.3529, 0.5497], ["O", 0.9194, 0.7989, 0.7446], ["O", 0.2909, 0.5615, 0.4333], ["O", 0.4531, 0.5243, 0.5873], ["Zn", 0.6812, 0.9787, 0.5345], ["O", 0.1087, 0.3669, 0.7179], ["Zn", 0.6526, 0.1692, 0.8511], ["Zn", 0.9285, 0.2965, 0.5281], ["Zn", 0.3433, 0.9909, 0.3646], ["O", 0.3768, 0.8041, 0.8493], ["O", 0.2258, 0.8791, 0.912], ["Zn", 0.1367, 0.8565, 0.2755], ["Zn", 0.4618, 0.6204, 0.6565], ["O", 0.7667, 0.0475, 0.376], ["O", 0.1366, 0.3906, 0.5162], ["Zn", 0.5347, 0.6041, 0.8388], ["Zn", 0.464, 0.2777, 0.8067], ["O", 0.1521, 0.7089, 0.4299], ["Zn", 0.4069, 0.8903, 0.5751], ["O", 0.1131, 0.5872, 0.879], ["Ti", 0.7685, 0.4987, 0.8368], ["Zn", 0.5856, 0.894, 0.3906], ["O", 0.1558, 0.0035, 0.2335], ["O", 0.07, 0.343, 0.8264], ["Zn", 0.5147, 0.4188, 0.3085], ["O", 0.9474, 0.7553, 0.4994], ["Zn", 0.8158, 0.8225, 0.4699], ["Zn", 0.601, 0.1072, 0.4741], ["Ti", 0.9228, 0.598, 0.5342], ["Zn", 0.4044, 0.9385, 0.7983], ["Zn", 0.7886, 0.3711, 0.3957], ["Zn", 0.3825, 0.6096, 0.3683], ["O", 0.2131, 0.1653, 0.8891], ["O", 0.8924, 0.0977, 0.6499], ["Zn", 0.5941, 0.4648, 0.602], ["O", 0.8106, 0.1256, 0.4912], ["Ti", 0.4773, 0.3033, 0.4353], ["Zn", 0.6512, 0.1688, 0.7295], ["O", 0.1973, 0.1913, 0.5909], ["O", 0.0652, 0.647, 0.5784], ["Zn", 0.0953, 0.763, 0.7562], ["O", 0.5787, 0.7207, 0.3637], ["O", 0.8713, 0.8182, 0.4063], ["O", 0.7816, 0.3597, 0.8737], ["O", 0.5788, 0.0511, 0.6648], ["O", 0.7116, 0.8058, 0.5253], ["Zn", 0.9921, 0.0086, 0.2285], ["Zn", 0.4506, 0.8903, 0.2827], ["O", 0.2141, 0.5364, 0.327], ["O", 0.5097, 0.2279, 0.739], ["O", 0.4272, 0.06, 0.2964], ["Zn", 0.6149, 0.2087, 0.2894], ["Zn", 0.7992, 0.7345, 0.6859], ["Zn", 0.0323, 0.0406, 0.6356], ["O", 0.3959, 0.5913, 0.7849], ["O", 0.5236, 0.9098, 0.457], ["O", 0.1161, 0.4097, 0.6223], ["Ti", 0.9104, 0.8394, 0.8092], ["Ti", 0.2646, 0.6256, 0.8335], ["Zn", 0.9023, 0.1577, 0.4257], ["O", 0.2755, 0.2385, 0.7864], ["O", 0.2717, 0.7984, 0.2407], ["O", 0.8327, 0.4928, 0.7776], ["O", 0.8609, 0.9162, 0.2903], ["O", 0.8409, 0.3194, 0.6971], ["Zn", 0.5295, 0.3696, 0.6936], ["Zn", 0.0949, 0.7765, 0.6338], ["Ti", 0.404, 0.897, 0.6895], ["O", 0.9457, 0.0182, 0.82], ["O", 0.3, 0.9279, 0.628], ["Zn", 0.5577, 0.757, 0.7539], ["O", 0.3121, 0.2845, 0.3043], ["O", 0.5451, 0.07, 0.5448], ["O", 0.5148, 0.9089, 0.7471], ["O", 0.3466, 0.7132, 0.6726], ["O", 0.7066, 0.5332, 0.6719], ["Zn", 0.0635, 0.7316, 0.8776], ["O", 0.9433, 0.8375, 0.6276], ["H", 0.3694, 0.5827, 0.2272], ["H", 0.2904, 0.8185, 0.205], ["H", 0.5693, 0.3589, 0.2166], ["H", 0.9993, 0.4508, 0.1887], ["H", 0.5608, 0.9263, 0.8783], ["H", 0.164, 0.1394, 0.9209], ["H", 0.2941, 0.8519, 0.9018], ["H", 0.3738, 0.5656, 0.9157]]}, "structure_after_r2scan": {"lattice_angstrom": [[11.0, 0.0, 0.0], [-5.5, 9.526, 0.0], [0.0, 0.0, 26.461]], "sites_fractional": [["Mo", 0.1987, 0.6858, 0.0533], ["S", 0.8658, 0.352, 0.9939], ["S", 0.8655, 0.3508, 0.1118], ["Mo", 0.3661, 0.0191, 0.0536], ["S", 0.0312, 0.6851, 0.9947], ["S", 0.0321, 0.6854, 0.1126], ["Mo", 0.1999, 0.1872, 0.0536], ["S", 0.8662, 0.8523, 0.9942], ["S", 0.8662, 0.853, 0.1124], ["Mo", 0.3663, 0.5193, 0.0538], ["S", 0.0328, 0.1854, 0.9938], ["S", 0.0331, 0.1868, 0.1119], ["Mo", 0.5327, 0.8518, 0.0541], ["S", 0.2003, 0.52, 0.9943], ["S", 0.198, 0.5186, 0.112], ["Mo", 0.5326, 0.3523, 0.0536], ["S", 0.1994, 0.02, 0.9956], ["S", 0.1993, 0.0196, 0.1126], ["Mo", 0.6998, 0.6856, 0.0535], ["S", 0.3668, 0.3533, 0.9945], ["S", 0.3663, 0.3527, 0.1131], ["Mo", 0.8666, 0.0193, 0.0534], ["S", 0.5332, 0.686, 0.9946], ["S", 0.5332, 0.6852, 0.1131], ["Mo", 0.6984, 0.1849, 0.0531], ["S", 0.3677, 0.8524, 0.9951], ["S", 0.3652, 0.852, 0.1128], ["Mo", 0.8655, 0.5185, 0.0534], ["S", 0.5319, 0.1853, 0.994], ["S", 0.5327, 0.1856, 0.1126], ["Mo", 0.0322, 0.8522, 0.0536], ["S", 0.6991, 0.5188, 0.9943], ["S", 0.6994, 0.5187, 0.1127], ["Mo", 0.0331, 0.3523, 0.0527], ["S", 0.699, 0.018, 0.9947], ["S", 0.6991, 0.0189, 0.1122], ["O", 0.2815, 0.5133, 0.2252], ["O", 0.4978, 0.2656, 0.6248], ["O", 0.3552, 0.1404, 0.4076], ["Zn", 0.9319, 0.2856, 0.7644], ["O", 0.3834, 0.3435, 0.4859], ["O", 0.0603, 0.6744, 0.3058], ["Zn", 0.0778, 0.3576, 0.3567], ["O", 0.3288, 0.7075, 0.5387], ["O", 0.8529, 0.6744, 0.8596], ["Zn", 0.1697, 0.5446, 0.5694], ["O", 0.5208, 0.4328, 0.3865], ["Zn", 0.6688, 0.7576, 0.2935], ["O", 0.6784, 0.7714, 0.8083], ["O", 0.4333, 0.0977, 0.8376], ["Zn", 0.7077, 0.9703, 0.2167], ["O", 0.5689, 0.4498, 0.8323], ["Zn", 0.3036, 0.1122, 0.6208], ["Zn", 0.2429, 0.0178, 0.8674], ["O", 0.3514, 0.5401, 0.8774], ["O", 0.3939, 0.8424, 0.3587], ["Zn", 0.6775, 0.946, 0.6496], ["O", 0.563, 0.8185, 0.2533], ["Zn", 0.1507, 0.5615, 0.7075], ["Zn", 0.2676, 0.3961, 0.7543], ["Zn", 0.2373, 0.3691, 0.4532], ["Zn", 0.8327, 0.4937, 0.7037], ["O", 0.6269, 0.7665, 0.6841], ["O", 0.0218, 0.2568, 0.2925], ["O", 0.1575, 0.9647, 0.3429], ["O", 0.0875, 0.8704, 0.8199], ["Ti", 0.9237, 0.2772, 0.6472], ["Zn", 0.8585, 0.5652, 0.3156], ["Zn", 0.218, 0.1628, 0.3652], ["O", 0.8168, 0.2722, 0.5933], ["O", 0.3785, 0.4283, 0.6903], ["O", 0.6313, 0.2767, 0.4428], ["O", 0.9603, 0.3613, 0.4083], ["O", 0.1807, 0.1147, 0.6794], ["O", 0.7479, 0.5517, 0.5642], ["O", 0.7426, 0.1469, 0.7869], ["Zn", 0.1018, 0.1892, 0.8331], ["O", 0.9196, 0.4559, 0.4976], ["O", 0.1576, 0.6326, 0.7769], ["Zn", 0.2649, 0.0936, 0.7379], ["Zn", 0.8381, 0.0792, 0.3093], ["O", 0.8362, 0.5676, 0.3924], ["O", 0.2687, 0.9175, 0.734], ["O", 0.0266, 0.6415, 0.6909], ["Zn", 0.0894, 0.5059, 0.4553], ["Zn", 0.1718, 0.5975, 0.2586], ["O", 0.887, 0.0502, 0.1925], ["Zn", 0.8114, 0.7544, 0.5714], ["O", 0.5781, 0.8776, 0.586], ["O", 0.7267, 0.1261, 0.2604], ["Zn", 0.9523, 0.3892, 0.867], ["Zn", 0.186, 0.6863, 0.3608], ["O", 0.7886, 0.3627, 0.3183], ["Zn", 0.3424, 0.7499, 0.4653], ["Zn", 0.6964, 0.6275, 0.3815], ["Zn", 0.8904, 0.3153, 0.2626], ["Zn", 0.4975, 0.6912, 0.5538], ["O", 0.636, 0.9953, 0.8774], ["O", 0.6949, 0.5949, 0.3023], ["O", 0.5329, 0.3067, 0.2484], ["Zn", 0.3364, 0.1454, 0.2604], ["Zn", 0.7376, 0.9791, 0.8199], ["O", 0.9962, 0.4779, 0.2225], ["Zn", 0.2184, 0.365, 0.2726], ["O", 0.1129, 0.2291, 0.4034], ["Zn", 0.6097, 0.1811, 0.6032], ["Zn", 0.966, 0.9131, 0.3472], ["Zn", 0.989, 0.7209, 0.4292], ["Zn", 0.2048, 0.3022, 0.6544], ["Zn", 0.2845, 0.3466, 0.5494], ["O", 0.9048, 0.7933, 0.7445], ["O", 0.2975, 0.5629, 0.4341], ["O", 0.4417, 0.5188, 0.5882], ["Zn", 0.6751, 0.9562, 0.5233], ["O", 0.0904, 0.359, 0.7166], ["Zn", 0.6341, 0.1585, 0.8504], ["Zn", 0.9237, 0.2923, 0.5304], ["Zn", 0.3475, 0.9925, 0.3665], ["O", 0.3588, 0.7947, 0.8491], ["O", 0.2084, 0.8668, 0.913], ["Zn", 0.1435, 0.8576, 0.2762], ["Zn", 0.4455, 0.6091, 0.658], ["O", 0.7688, 0.0531, 0.3759], ["O", 0.1321, 0.3892, 0.515], ["Zn", 0.5174, 0.5949, 0.8367], ["Zn", 0.4457, 0.2667, 0.8069], ["O", 0.156, 0.7068, 0.4317], ["Zn", 0.3993, 0.8935, 0.5722], ["O", 0.0967, 0.5763, 0.8789], ["Ti", 0.7508, 0.4897, 0.8367], ["Zn", 0.5921, 0.8978, 0.3933], ["O", 0.1637, 0.0044, 0.2332], ["O", 0.0519, 0.3321, 0.825], ["Zn", 0.521, 0.4188, 0.3098], ["O", 0.9421, 0.7452, 0.501], ["Zn", 0.8125, 0.8074, 0.4698], ["Zn", 0.599, 0.1141, 0.4794], ["Ti", 0.9129, 0.5865, 0.5357], ["Zn", 0.3847, 0.9278, 0.7976], ["Zn", 0.7937, 0.3735, 0.3972], ["Zn", 0.3914, 0.6119, 0.3698], ["O", 0.1997, 0.1583, 0.8881], ["O", 0.8791, 0.0906, 0.6497], ["Zn", 0.5825, 0.458, 0.603], ["O", 0.8065, 0.1263, 0.491], ["Ti", 0.4792, 0.3045, 0.4363], ["Zn", 0.6332, 0.1559, 0.7291], ["O", 0.1843, 0.1818, 0.5888], ["O", 0.0549, 0.6367, 0.5799], ["Zn", 0.0766, 0.7537, 0.7556], ["O", 0.5876, 0.7252, 0.366], ["O", 0.8837, 0.8235, 0.4075], ["O", 0.7635, 0.3495, 0.8731], ["O", 0.5621, 0.0403, 0.6635], ["O", 0.6993, 0.7848, 0.5232], ["Zn", 0.0007, 0.0114, 0.229], ["Zn", 0.4579, 0.8924, 0.2859], ["O", 0.2238, 0.5391, 0.3278], ["O", 0.4934, 0.2173, 0.7395], ["O", 0.435, 0.0617, 0.2986], ["Zn", 0.6224, 0.2097, 0.2903], ["Zn", 0.7837, 0.7279, 0.6865], ["Zn", 0.0191, 0.0331, 0.6348], ["O", 0.3783, 0.5838, 0.7833], ["O", 0.5322, 0.9104, 0.4615], ["O", 0.102, 0.3972, 0.6206], ["Ti", 0.894, 0.8306, 0.8095], ["Ti", 0.2482, 0.6164, 0.8328], ["Zn", 0.904, 0.1621, 0.4263], ["O", 0.2585, 0.2291, 0.7855], ["O", 0.2806, 0.8011, 0.2425], ["O", 0.8193, 0.4883, 0.7777], ["O", 0.8683, 0.9205, 0.2908], ["O", 0.8229, 0.3086, 0.6972], ["Zn", 0.514, 0.3606, 0.6946], ["Zn", 0.0819, 0.769, 0.634], ["Ti", 0.3862, 0.8883, 0.6881], ["O", 0.9286, 0.0081, 0.8213], ["O", 0.2859, 0.9196, 0.6277], ["Zn", 0.542, 0.7515, 0.7524], ["O", 0.3175, 0.2852, 0.3053], ["O", 0.5108, 0.0778, 0.5438], ["O", 0.4967, 0.9008, 0.7462], ["O", 0.3313, 0.704, 0.6715], ["O", 0.6905, 0.5267, 0.6731], ["Zn", 0.0479, 0.7213, 0.8759], ["O", 0.9299, 0.8299, 0.6277], ["H", 0.3803, 0.5836, 0.2267], ["H", 0.3033, 0.8228, 0.2071], ["H", 0.5757, 0.3611, 0.2183], ["H", 0.0165, 0.4523, 0.19], ["H", 0.5407, 0.9151, 0.8778], ["H", 0.1565, 0.1418, 0.9209], ["H", 0.277, 0.8395, 0.9029], ["H", 0.3496, 0.546, 0.9137]]}, "definitions": "The barrier for holes is the channel's valence edge less the insulator's, and that for electrons is the insulator's conduction edge less the channel's. By our own rule, the glass's valence edge passes over one filled level for every 20 anions, which in oxides usually puts it 0.2 to 0.7 eV under the highest, and with nitrogen can put it further. Its conduction edge passes over up to as many empty levels that are spread over fewer than ten atoms.", "run_times": ["r²SCAN and HSE06 on the channel in our DFT code, 2 runs (3 to 12 atoms): 8 to 30 s each on 16 vCPUs (AMD EPYC, Intel Xeon).", "melt, quench and vibrations of the glass with PET-MAD, 6 runs (134 atoms): 3,195 to 3,720 s each on 4 vCPUs (AMD EPYC).", "r²SCAN relaxation of the glass in our DFT code, 6 runs (134 atoms): 201 to 1,244 s each on 16 vCPUs (AMD EPYC).", "levels of the glass in our DFT code, once with HSE06 and twice with dielectric-dependent PBE0, 6 runs (134 atoms): 561 to 861 s each on 16 vCPUs (AMD EPYC).", "melt and quench of the film with PET-MAD, 16 runs (159 atoms): 2,853 to 3,255 s each on 4 vCPUs (AMD EPYC).", "relaxation of the sheet on the film with PET-MAD and D3, 16 runs (195 atoms): 641 to 997 s each on 4 vCPUs (AMD EPYC).", "r²SCAN+rVV10 relaxation of the stack in our DFT code, 16 runs (195 atoms): 71 to 270 s each on 16 vCPUs (AMD EPYC, Intel Xeon)."]}